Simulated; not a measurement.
{"formula": "CaO", "space_group": "Fm-3m", "property": "surface energy and band edges", "of": {"face": "(1 1 0)", "termination": "half a plane of CaO, with CaO at 1.70 Å beneath it as cut"}, "method": {"name": "r²SCAN on a slab, with HSE06 for the band edges that are marked so", "program": "dft", "known_error": "In our tests on ten faces, ionisation energies were on average 0.4 eV off in HSE06 and 0.8 in r²SCAN, and up to 1.1 and 1.7 too low (MgO), and seven faces' affinities 0.3 and 0.4 eV off on average, and up to 0.9 and 1.2; the surface energy is untested."}, "notes": ["The band edges are the crystal's own, and leave out the face's states in the gap.", "The cut leaves half of one plane on each side, and a face that ends in a whole plane can have very different values.", "The cut breaks 24.6 Ca–O (2.40 Å) bonds per nm², for the two new faces together.", "The slab is bare and stoichiometric. A learned potential (PET-OMat) chose its cut and starting positions, from which r²SCAN relaxed it, with its middle held. A reconstruction may have been missed.", "The remaining notes are on the crystal's structure and ground state.", "The gap in r²SCAN is typically 20 to 30% too narrow, by our tests."], "values": {"surface_energy_J_per_m2": 1.27, "ionisation_energy_eV": 4.42, "electron_affinity_eV": 0.22, "ionisation_energy_hse06_eV": 5.04, "electron_affinity_hse06_eV": -0.27, "gap_at_face_eV": 3.47, "empty_surface_states_below_conduction_bottom_eV": 0.73, "tensile_surface_stress_averaged_over_directions_N_per_m": 0.7, "outer_atoms_move_out_from_slab_middle_A": {"Ca": -0.16, "O": -0.18}}, "measured": ["Measured on CaO (Fm-3m): electron affinity 0.8 eV (approximate).", "Measured on CaO (Fm-3m): electron affinity 1 eV.", "Measured on CaO (Fm-3m): mean surface energy 1.37 J/m² (powder, 296 K, surface enthalpy from heat of solution, heat of dissolution).", "Measured on CaO (Fm-3m): mean surface energy 1.31 J/m² (298 K, surface enthalpy).", "Measured on CaO (Fm-3m): mean surface energy 1.37 J/m² (296 K, surface enthalpy from heat of dissolution of powder, heat of solution calorimetry)."], "structure": {"cell": {"a": 4.795}, "sites": [["Ca", "4a", 0, 0, 0], ["O", "4b", 0.5, 0.5, 0.5]], "relaxed_in": "r²SCAN", "starting_structure": "a measured one from the Crystallography Open Database", "slab": {"atoms": 48, "thickness_A": 20.3, "surface_cell": {"a": 4.79, "b": 6.78, "gamma": 90.0}}}, "ground_state": {"method": "r²SCAN", "program": "dft", "energy_above_hull_meV_per_atom": 0, "magnetic_order": "none"}, "notes_on_the_results": {"notes": ["Another cut of this face gives 1.7 J/m²."]}, "run_times": {"this_property": ["The learned potential PET-OMat, first guess at the structure, which DFT may not use (2 atoms): 8 s on 4 vCPUs (AMD EPYC).", "The learned potential PET-OMat, screening and relaxations of candidate slabs, 3 runs (at most 128 atoms): from 22 s to 40 s (both of those: 1 face) on 16 vCPUs, summing to 89 s.", "r²SCAN relaxation in a fixed cell, 3 runs (cell with vacuum): from 15 s (20 atoms, 25 k-points, 2 steps) to 39 s (18 atoms, 20 k-points, 4 steps) on 4 vCPUs (AMD EPYC), summing to 72 s.", "r²SCAN relaxation in a fixed cell, 7 runs (cell with vacuum): from 10 s (24 atoms, 20 k-points, 3 steps) to 96 s (80 atoms, 8 k-points, 3 steps) on 16 vCPUs (AMD EPYC), summing to 5.0 min.", "r²SCAN single point, 13 runs: from 2 s (2 atoms, 396 k-points) to 38 s (30 atoms, 9 k-points, cell with vacuum) on 4 vCPUs (AMD EPYC), summing to 2.1 min.", "r²SCAN single point, 7 runs (cell with vacuum): from 7 s (36 atoms, 15 k-points) to 33 s (80 atoms, 10 k-points) on 16 vCPUs, summing to 2.2 min.", "r²SCAN single point with band energies, 5 runs (cell with vacuum): from 5 s (20 atoms, 36 k-points, bands at 28 k-points) to 2.5 min (80 atoms, 10 k-points, bands at 18 k-points) on 16 vCPUs (AMD EPYC), summing to 3.5 min.", "r²SCAN single point with band energies (2 atoms, 6×6×6 k-mesh, bands at 1 k-point): 1 s on 4 vCPUs (AMD EPYC).", "HSE06 single point, 6 runs: from 2 s (2 atoms, 6×6×6 k-mesh) to 8.8 min (60 atoms, 6 k-points, cell with vacuum) on 16 vCPUs, summing to 16 min.", "Together these used 7.9 vCPU-hours.", "These runs were for 5 cuts of its faces together."]}}